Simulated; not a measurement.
{"formula": "CoPt2", "space_group": "Cmcm", "property": "magnetic ground state among collinear orders", "method": {"name": "r²SCAN", "program": "dft", "known_error": "On metals of V to Ni other than oxides and halides in our tests, it told rightly whether a magnet has a net moment or is an antiferromagnet in 82 of 96, made strong magnets' net moments 14% too large on average, and gave moments to 13 of 22 that have no magnetic order. Its competing phases and elements may have used one too. Put on one zero, their energies agreed within 0.13 meV per atom in nine of ten, but about one magnetic run in fifty ended in another state."}, "notes": ["The moments are spins alone, and a site's is that within a sphere whose radius is about 0.4 of its atom's shortest bond.", "A label such as Pt1 counts that element's sites, in the structure's order.", "The values with spin–orbit coupling rest on a further run, with no atom moved and the spins started along c. All the others leave it out.", "Moments that are too large can reverse the polarisation's sign, as they do in iron.", "r²SCAN puts the magnetic metals Cr, Fe and Co too low in energy beside many of their compounds, so one that has been made can seem unstable, most of all where that element is among its competing phases.", "In our tests r²SCAN made most magnetic metals' net moments too large, a few by over half. A weak moment can be several times too large, and even a large one may not be real."], "caution": "Some of these results are doubtful; see the notes after them.", "structure": {"cell": {"a": 3.816, "b": 11.426, "c": 3.909}, "sites": [["Co", "4c", 0, 0.0809, 0.25], ["Pt", "4c", 0, 0.4207, 0.25], ["Pt", "4c", 0, 0.7446, 0.25]], "relaxed_in": "r²SCAN", "starting_structure": "a calculated one from the Alexandria database"}, "values": {"magnetic_order": "ferromagnetic", "kind_of_order_is_decided_in_this_method": false, "net_moment_μB_per_formula_unit": 2.78, "magnetisation_T": 0.76, "site_moments_μB": {"Co": 2.25, "Pt1": 0.33, "Pt2": 0.31}, "spin_polarisation_at_fermi_level_percent": -32, "with_spin_orbit": {"sizes_of_spin_moments_μB": {"Co": 2.25, "Pt": 0.35}, "net_spin_moment_μB_per_formula_unit": 2.8}, "without_it_on_the_same_k_points": {"sizes_of_spin_moments_μB": {"Co": 2.28, "Pt": 0.35}, "net_spin_moment_μB_per_formula_unit": 2.85}, "list_of_orders": [{"order": "parallel spins", "energy_meV_per_magnetic_atom": 0}, {"order": "spins opposed in half of the Co–Co pairs at 2.69 Å, none at 3.82 Å, half at 4.73 Å and all at 6.03 Å", "energy_meV_per_magnetic_atom": 8.7}, {"order": "spins opposed in 1/4 of the Co–Co pairs at 2.69 Å, none at 3.82 Å, 3/4 at 4.73 Å and all at 6.03 Å", "energy_meV_per_magnetic_atom": 23}, {"order": "parallel spins with another filling of the orbitals", "energy_meV_per_magnetic_atom": 28}, {"order": "spins opposed in all of the Co–Co pairs at 2.69 Å, all at 3.82 Å, half at 4.73 Å and half at 6.03 Å", "energy_meV_per_magnetic_atom": 68}]}, "ground_state": {"method": "r²SCAN", "program": "dft", "energy_above_hull_meV_per_atom": 29}, "notes_on_the_results": {"notes": ["By their coarse meshes of k-points, the list's energies can be several meV off.", "The polarisation is averaged over about 0.1 eV, and is negative since it favours the minority spin.", "The crystal lies 29 meV per atom above another structure of this formula, one from Alexandria in space group I4/mmm.", "The magnetic order is undecided, since the lowest states are too close to rank with confidence. One of them has opposed spins and no net moment, and the values are for another.", "This is the lowest state found from 12 collinear starts. The list's distances and energies, per Co, are from rougher runs with fewer k-points, on the structure relaxed from parallel spins. With the two compared states relaxed and with the full k-points, the best other state lies 3.4 meV per Co higher. The list leaves out further states, from +30 up.", "By our own fit to the orders' energies, the couplings compete. So a non-collinear order, which this search leaves out, may be lower.", "Spin–orbit coupling takes the ground state's density of states at the Fermi level from 0.71 to 0.92 per eV per atom. So large a change may come from a sharp peak, and is then unreliable."]}}